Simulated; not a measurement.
{"material": "amorphous SiO₂/largely crystalline HfO₂ with an oxide layer of 75% Ti and 25% Mg", "family": "dipole layers between amorphous silica and largely crystalline hafnia", "design": {"dopant": "Mg", "codopant": "Ti", "share": 75}, "added_cations_1e14_per_cm2": {"Mg": 1.81, "Ti": 5.44}, "method": "Learned potentials made this structure. NEP89 quenched the two films, and PET-MAD relaxed them, and then, with every mass set to 25 u, melted the middle of the stack at 5000 K, held it at 3200 K for 4.5 ps, cooled it to 1400 K in 9 ps and then to 100 K, and relaxed it. r²SCAN at 500 eV (PAW, Γ point, dipole correction) then relaxed it for up to 12 steps, towards 0.12 eV/Å. Atoms tagged 0 stayed where the potentials put them, and those tagged 2 moved as one body. The undoped stacks' and crystalline oxides' values were calculated beforehand in the DFT code, with the same PAW files. A threshold shift is the vacuum step of a blank, which is the same stack with a layer of HfO₂, less this stack's.", "check_against_measurements": "This method missed its check: for six elements, differences between mean shifts were 0.32 V off, where 0.25 was allowed and predicting no change gives 0.44. That supports a large change's direction, and not its size. The other quantities are unchecked. Measured with Ti alone, in other stacks: about +0.25 V for 1 nm of its oxide (Maeng et al., Applied Physics Letters 96, 082905, 2010).", "limits": "There is no silicon channel, gate metal or fixed charge, and the layer was put at the interface by hand. The potentials have no explicit long-range electrostatics. PET-MAD's energies favour large dipoles more than r²SCAN's do, so it probably exaggerates differences between layers. The slab's free faces can set its gap. The melt's height is fixed by an assumed volume for each oxide, which the added thickness mostly repeats.", "note": "This is one small glass. Its step scatters from glass to glass by 0.6 to 1.2 V, depending on the layer, so only the mean of many is a prediction. A state's shares are as the DFT code divides it among the atoms, and another division would give other shares.", "zero_of_the_shifts": "The blank only adds HfO₂ to HfO₂, which should shift nothing, yet its vacuum step lies 0.26 ± 0.05 V from that of the stack with no layer, for an unknown cause. So the zero of these shifts is unsure by about that much, and those from the blank were mostly more negative than the measured ones. This layer's mean shift is negative from the blank and positive from the stack with no layer, so the calculation doesn't show which way it moves a threshold.", "threshold_shift_of_all_cells_V": {"mean": -0.209, "standard_error": 0.064, "cells": 125, "mean_from_the_stack_with_no_layer": 0.057}, "r2SCAN": {"vacuum_step_hafnia_less_silica_eV": -2.65, "slab_gap_eV": 1.914, "highest_filled_state_shares": {"Si": 0.05, "O": 0.95, "Hf": 0.0, "Ti": 0.0, "Mg": 0.01}, "lowest_empty_state_shares": {"Si": 0.01, "O": 0.21, "Hf": 0.02, "Ti": 0.77, "Mg": 0.0}, "threshold_shift_V": 0.818, "largest_force_left_eV_per_angstrom": 0.079, "dopants": {"Mg": {"effective_coordination_number": 4.68, "oxygen_bond_angstrom": 2.035, "share_of_its_oxygens_on_Si": 0.8, "share_of_its_oxygens_on_Hf": 0.4}, "Ti": {"effective_coordination_number": 4.24, "oxygen_bond_angstrom": 1.87, "share_of_its_oxygens_on_Si": 0.57, "share_of_its_oxygens_on_Hf": 0.33}}, "Si_O_Si_bridges": 39, "oxygens_on_one_Si": 18, "O_O_bonds": 0}, "structure_from_the_learned_potentials": {"cell_angstrom": [10.5, 10.5, 29.0], "elements": "Si O O O O Si O Si O O O O O O O O Si O O O O Si Si O Si Si Si Si O O O O O O O O O Si O O O Si Si O O O Si O Si Si Si Si O O Si O O O O O O O Si Si O O Si Si O Si O O Hf O O O Hf O O Hf O Hf Hf Hf O O O Hf Hf Hf O O O O O O O O O O O Hf O Hf Hf O O O Hf Hf O Hf O Hf O O O O O Hf Hf O O O O O Hf O O O O Hf Hf O Hf O O O O O O O Hf Hf Ti Mg O O O O O O O Ti Ti O Ti Ti Mg O O O O Ti O O", "tags": "1111100110011010000000000111011101111111110010011001101101101011000000012121111111212112121212121221222211211111112122222122211122122111222212221111111111111111111111", "positions_angstrom": [[1.617, 9.312, 11.469], [6.105, 2.564, 20.081], [8.21, 9.321, 13.356], [1.992, 7.887, 10.805], [4.251, 0.241, 10.617], [8.188, 0.898, 7.002], [1.486, 5.811, 5.353], [4.254, 0.099, 12.285], [1.019, 5.807, 12.175], [5.612, 6.841, 7.349], [10.018, 4.666, 8.612], [8.192, 3.378, 10.279], [6.621, 6.654, 13.653], [2.063, 1.444, 7.973], [8.688, 9.117, 10.622], [3.98, 1.221, 6.024], [5.26, 0.381, 6.595], [0.76, 6.857, 7.668], [5.217, 0.581, 8.195], [10.128, 4.132, 6.106], [8.543, 2.496, 7.328], [6.962, 6.324, 8.148], [1.515, 7.2, 6.262], [6.756, 0.891, 6.19], [4.861, 9.972, 9.304], [2.155, 6.353, 11.158], [9.448, 2.373, 10.84], [3.03, 1.015, 14.764], [9.312, 0.175, 6.027], [2.545, 3.768, 12.717], [7.897, 5.555, 11.625], [3.638, 5.96, 11.775], [3.102, 7.544, 6.476], [0.267, 9.078, 12.366], [9.242, 2.741, 15.381], [2.894, 9.658, 12.422], [6.283, 9.437, 9.912], [7.729, 3.05, 14.886], [1.476, 10.36, 10.236], [10.385, 1.755, 9.567], [6.54, 5.402, 9.435], [5.694, 6.214, 14.913], [1.259, 4.335, 6.066], [4.125, 8.691, 8.61], [1.83, 5.549, 9.811], [7.865, 5.227, 7.282], [2.407, 1.551, 6.342], [8.997, 4.175, 17.814], [7.96, 5.861, 13.182], [0.943, 5.465, 8.489], [9.067, 4.085, 7.361], [7.816, 9.136, 9.329], [5.75, 10.227, 12.766], [0.387, 9.993, 7.892], [9.604, 8.506, 13.329], [3.676, 10.033, 15.137], [1.448, 0.438, 5.646], [8.715, 1.29, 11.702], [3.733, 1.343, 13.296], [7.754, 7.709, 8.581], [10.484, 3.323, 11.822], [8.077, 10.421, 8.347], [7.083, 4.507, 10.688], [0.964, 4.259, 12.702], [0.643, 8.482, 5.709], [5.111, 9.277, 6.27], [0.287, 9.986, 6.269], [4.492, 8.036, 7.154], [2.027, 2.975, 5.609], [0.948, 0.635, 8.893], [1.867, 4.512, 7.569], [7.935, 4.428, 13.994], [8.467, 9.659, 22.109], [3.723, 4.415, 17.728], [4.587, 9.652, 23.595], [5.857, 9.949, 19.106], [9.861, 0.857, 19.394], [8.148, 0.944, 18.135], [0.644, 9.777, 19.869], [2.554, 6.186, 18.091], [6.586, 7.573, 18.555], [4.88, 8.079, 19.471], [0.633, 0.898, 23.206], [2.037, 9.561, 18.414], [7.352, 0.91, 21.826], [9.093, 6.121, 19.76], [9.676, 5.969, 16.167], [5.884, 0.905, 23.219], [7.954, 6.134, 17.655], [3.224, 6.143, 22.115], [3.499, 9.609, 20.02], [1.778, 9.645, 23.633], [6.639, 4.806, 18.719], [4.587, 6.147, 23.597], [3.952, 6.159, 19.806], [1.779, 6.142, 23.634], [3.037, 0.835, 18.214], [7.032, 6.159, 23.647], [1.782, 2.644, 23.633], [8.956, 0.087, 15.513], [4.637, 4.403, 21.631], [0.635, 7.896, 23.21], [4.633, 0.9, 21.634], [0.634, 4.395, 23.209], [2.39, 2.744, 17.983], [0.709, 2.404, 19.23], [4.59, 2.655, 23.588], [5.235, 2.365, 17.932], [7.281, 2.805, 18.306], [9.955, 8.033, 19.55], [9.278, 6.855, 13.355], [4.699, 1.058, 19.495], [0.318, 0.263, 17.603], [10.143, 4.205, 19.534], [9.88, 0.91, 21.622], [3.406, 2.76, 19.945], [9.884, 7.904, 21.626], [4.637, 7.895, 21.637], [9.837, 9.659, 23.58], [5.884, 4.405, 23.221], [8.47, 6.159, 22.115], [1.665, 9.046, 16.469], [7.355, 7.907, 21.829], [7.033, 2.656, 23.641], [7.03, 9.656, 23.638], [8.926, 8.048, 17.775], [4.903, 4.202, 19.513], [8.607, 9.605, 19.925], [2.106, 0.895, 21.818], [9.838, 6.153, 23.588], [6.855, 3.306, 16.241], [8.468, 2.66, 22.11], [3.223, 9.646, 22.116], [3.622, 8.048, 17.896], [7.437, 9.486, 17.915], [1.063, 3.462, 16.739], [9.882, 4.407, 21.625], [2.11, 7.894, 21.825], [7.354, 4.412, 21.831], [2.106, 4.395, 21.82], [8.755, 2.669, 19.973], [9.84, 2.655, 23.582], [5.886, 7.902, 23.224], [3.222, 2.647, 22.111], [0.668, 6.66, 14.901], [7.515, 10.272, 11.693], [1.421, 4.865, 19.031], [7.074, 1.727, 14.241], [4.589, 7.303, 15.276], [10.273, 8.485, 14.849], [1.385, 0.752, 14.809], [2.045, 7.588, 14.102], [1.237, 7.56, 18.831], [0.248, 10.232, 15.796], [4.249, 4.487, 12.603], [6.678, 6.036, 16.178], [7.352, 10.432, 14.657], [10.166, 4.144, 15.977], [4.854, 3.389, 16.153], [3.334, 2.207, 15.833], [4.899, 4.798, 14.439], [6.589, 9.712, 16.136], [5.721, 4.031, 11.552], [3.093, 8.332, 15.391], [0.509, 4.688, 14.27], [1.877, 6.359, 16.229]]}, "structure_after_r2SCAN": {"cell_angstrom": [10.5, 10.5, 29.0], "elements": "Si O O O O Si O Si O O O O O O O O Si O O O O Si Si O Si Si Si Si O O O O O O O O O Si O O O Si Si O O O Si O Si Si Si Si O O Si O O O O O O O Si Si O O Si Si O Si O O Hf O O O Hf O O Hf O Hf Hf Hf O O O Hf Hf Hf O O O O O O O O O O O Hf O Hf Hf O O O Hf Hf O Hf O Hf O O O O O Hf Hf O O O O O Hf O O O O Hf Hf O Hf O O O O O O O Hf Hf Ti Mg O O O O O O O Ti Ti O Ti Ti Mg O O O O Ti O O", "tags": "1111100110011010000000000111011101111111110010011001101101101011000000012121111111212112121212121221222211211111112122222122211122122111222212221111111111111111111111", "positions_angstrom": [[1.68, 9.341, 11.418], [6.205, 2.599, 19.794], [8.193, 9.322, 13.212], [2.105, 7.932, 10.755], [4.273, 0.277, 10.592], [8.188, 0.898, 7.002], [1.486, 5.811, 5.353], [4.29, 0.14, 12.239], [1.079, 5.873, 12.114], [5.612, 6.841, 7.349], [10.018, 4.666, 8.612], [8.158, 3.315, 10.151], [6.629, 6.656, 13.381], [2.063, 1.444, 7.973], [8.704, 9.115, 10.6], [3.98, 1.221, 6.024], [5.26, 0.381, 6.595], [0.76, 6.857, 7.668], [5.217, 0.581, 8.195], [10.128, 4.132, 6.106], [8.543, 2.496, 7.328], [6.962, 6.324, 8.148], [1.515, 7.2, 6.262], [6.756, 0.891, 6.19], [4.861, 9.972, 9.304], [2.232, 6.395, 11.097], [9.433, 2.375, 10.762], [3.055, 1.08, 14.619], [9.312, 0.175, 6.027], [2.544, 3.765, 12.536], [7.952, 5.529, 11.408], [3.715, 5.979, 11.694], [3.102, 7.544, 6.476], [0.295, 9.116, 12.241], [9.292, 2.732, 15.11], [2.933, 9.701, 12.405], [6.295, 9.449, 9.911], [7.778, 3.072, 14.645], [1.548, 10.403, 10.213], [10.37, 1.734, 9.527], [6.467, 5.366, 9.37], [5.729, 6.245, 14.666], [1.259, 4.335, 6.066], [4.125, 8.691, 8.61], [1.87, 5.563, 9.784], [7.865, 5.227, 7.282], [2.407, 1.551, 6.342], [9.086, 4.192, 17.551], [7.983, 5.873, 12.951], [0.943, 5.465, 8.489], [9.067, 4.085, 7.361], [7.824, 9.132, 9.311], [5.78, 10.257, 12.734], [0.387, 9.993, 7.892], [9.586, 8.523, 13.126], [3.732, 10.13, 15.019], [1.448, 0.438, 5.646], [8.724, 1.321, 11.68], [3.777, 1.432, 13.17], [7.754, 7.709, 8.581], [10.461, 3.392, 11.677], [8.077, 10.421, 8.347], [7.073, 4.454, 10.567], [0.98, 4.286, 12.538], [0.643, 8.482, 5.709], [5.111, 9.277, 6.27], [0.287, 9.986, 6.269], [4.492, 8.036, 7.154], [2.027, 2.975, 5.609], [0.948, 0.635, 8.893], [1.867, 4.512, 7.569], [7.981, 4.453, 13.775], [8.608, 9.693, 21.81], [3.835, 4.454, 17.446], [4.727, 9.686, 23.296], [5.96, 9.98, 18.822], [9.969, 0.896, 19.112], [8.252, 0.984, 17.87], [0.748, 9.802, 19.581], [2.658, 6.22, 17.793], [6.695, 7.617, 18.278], [4.979, 8.118, 19.16], [0.773, 0.932, 22.907], [2.13, 9.597, 18.133], [7.493, 0.944, 21.527], [9.206, 6.151, 19.478], [9.709, 5.996, 15.923], [6.025, 0.939, 22.92], [8.036, 6.174, 17.374], [3.365, 6.177, 21.816], [3.608, 9.634, 19.726], [1.918, 9.679, 23.334], [6.743, 4.841, 18.45], [4.728, 6.181, 23.298], [4.052, 6.2, 19.526], [1.92, 6.177, 23.335], [3.108, 0.871, 17.956], [7.173, 6.193, 23.348], [1.923, 2.678, 23.334], [8.96, 0.087, 15.321], [4.778, 4.437, 21.332], [0.776, 7.93, 22.911], [4.774, 0.934, 21.335], [0.775, 4.43, 22.91], [2.473, 2.796, 17.703], [0.81, 2.429, 18.985], [4.73, 2.689, 23.289], [5.348, 2.368, 17.643], [7.382, 2.833, 18.041], [10.062, 8.057, 19.25], [9.283, 6.875, 13.129], [4.796, 1.085, 19.192], [0.396, 0.297, 17.334], [10.255, 4.228, 19.24], [10.02, 0.944, 21.323], [3.524, 2.798, 19.662], [10.025, 7.938, 21.327], [4.778, 7.929, 21.338], [9.978, 9.693, 23.281], [6.024, 4.439, 22.922], [8.611, 6.193, 21.816], [1.685, 9.029, 16.22], [7.496, 7.941, 21.53], [7.173, 2.69, 23.342], [7.17, 9.69, 23.34], [9.028, 8.092, 17.49], [5.008, 4.244, 19.226], [8.719, 9.637, 19.643], [2.247, 0.929, 21.519], [9.979, 6.187, 23.289], [6.956, 3.386, 16.017], [8.609, 2.694, 21.812], [3.364, 9.68, 21.817], [3.72, 8.084, 17.581], [7.546, 9.537, 17.636], [1.069, 3.409, 16.497], [10.022, 4.441, 21.326], [2.251, 7.928, 21.526], [7.495, 4.446, 21.532], [2.247, 4.429, 21.521], [8.862, 2.708, 19.696], [9.981, 2.689, 23.283], [6.026, 7.937, 22.925], [3.363, 2.681, 21.812], [0.69, 6.672, 14.659], [7.502, 10.323, 11.584], [1.536, 4.86, 18.706], [7.044, 1.768, 14.062], [4.619, 7.336, 14.996], [10.27, 8.483, 14.644], [1.42, 0.795, 14.609], [2.074, 7.648, 13.911], [1.357, 7.574, 18.581], [0.261, 10.242, 15.554], [4.263, 4.455, 12.458], [6.729, 6.099, 15.92], [7.321, 10.458, 14.455], [10.184, 4.136, 15.762], [4.947, 3.418, 15.909], [3.356, 2.288, 15.667], [4.942, 4.808, 14.258], [6.574, 9.735, 15.923], [5.746, 3.97, 11.463], [3.15, 8.402, 15.159], [0.523, 4.688, 14.092], [1.899, 6.313, 15.979]]}, "run_times": ["melt and quench of 2 cells with the learned potential PET-MAD, 64 runs (166 atoms): 2,293 to 5,733 s each on 4 vCPUs (AMD EPYC, Intel Xeon).", "r²SCAN relaxation, 127 runs (166 atoms): 90 to 1,188 s each on 16 vCPUs (AMD EPYC, Intel Xeon).", "HSE06 single point, 4 runs (166 atoms): 429 to 590 s each on 16 vCPUs (AMD EPYC)."]}